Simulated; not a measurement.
{"formula": "Zr5SiSb3", "space_group": "P6_3/mcm", "property": "phonon-limited electrical resistivity", "method": {"name": "Harmonic phonons and their coupling to the electrons by linear response in r²SCAN, without spin–orbit coupling, and then the Boltzmann equation, whose result our own script scales to the converged plasma energy", "program": "dft", "known_error": "In our tests it gave 0.35 to 1.6 times the measured resistivities of 37 compounds, and typically 0.85 times."}, "notes": ["The mesh of phonons stands for a supercell 12 Å wide. The electrons' smearing of 0.4 eV, with which the phonons were calculated, can hide a weak charge-density wave. For the sums over the Fermi surface, the phonons and their coupling were interpolated onto a much denser mesh.", "The resistivity that is given without an axis is the inverse of the conductivity's mean over directions, the mean free path is a mean too, and the plasma energy a root mean square.", "In our tests on 20 superconductors, λ in r²SCAN was typically 1.5 times the value inferred from experiment."], "caution": "Some of these results are doubtful; see the notes after them.", "structure": {"cell": {"a": 8.642, "c": 5.837}, "sites": [["Zr", "4d", "1/3", "2/3", 0], ["Zr", "6g", 0.26, 0, 0.25], ["Si", "2b", 0, 0, 0], ["Sb", "6g", 0.6047, 0, 0.25]], "relaxed_in": "r²SCAN", "starting_structure": "a calculated one from the Materials Project"}, "values": {"resistivity_300K_microohm_cm": 56, "resistivity_by_axis_300K_microohm_cm": {"a": 73, "c": 39}, "resistivity_rise_300K_percent_per_K": 0.37, "resistivity_77K_microohm_cm": 8.4, "resistivity_of_8nm_wire_along_best_of_three_axes_300K_microohm_cm": 62, "current_weighted_mean_free_path_300K_nm": 5.6, "drude_lifetime_300K_fs": 13, "electronic_thermal_conductivity_by_wiedemann_franz_300K_W_per_m_K": 13, "plasma_energy_eV": 2.6, "plasma_energy_by_axis_eV": {"a": 2.3, "c": 3.1}, "root_mean_square_fermi_speed_1e6_m_per_s": 0.35, "states_of_both_spins_at_fermi_level_per_eV_per_atom": 0.43, "electron_phonon_coupling_lambda": 0.35, "transport_electron_phonon_coupling": 0.34, "phonon_energy_below_which_half_of_the_transport_coupling_lies_meV": 18, "phonon_energy_below_which_half_of_the_resistivity_at_77K_lies_meV": 15}, "ground_state": {"method": "r²SCAN", "program": "dft", "energy_above_hull_meV_per_atom": 0, "magnetic_order": "none"}, "notes_on_the_results": {"notes": ["In μΩ cm, the resistivity is 1207 times the transport coupling, λ_tr, over the square of the plasma energy in eV, times 0.95 for how fully 300 K excites the phonons, and times 0.97 for the rest: the current favours the states that scatter least, and the bands change within kT of the Fermi level. The rise with temperature and the value at 77 K are by Ziman's formula, which at 77 K lay 10 to 80% above the full Boltzmann equation in our tests.", "The wire is a square one along c, the best of three directions at right angles, whose walls scatter every electron diffusely. Wires in other directions may differ: in our two tests on cubic metals, they gave up to 7% more in NiAl, and about twice as much in ReO₃.", "The mean free path isn't scaled to the converged plasma energy, and its convergence with the mesh for the Fermi surface wasn't checked. With an eighth of the points on the mesh for the Fermi surface, the resistivity comes out within 1%, and the wire's differs by 1%. The full mesh's density of states is within 3% of the converged one. The phonons' own mesh wasn't refined."]}, "run_times": {"this_property": ["r²SCAN single point (18 atoms, 36 k-points): 11 s on 4 vCPUs (AMD EPYC).", "r²SCAN single point (18 atoms, 324 k-points): 9 s on 16 vCPUs (AMD EPYC).", "r²SCAN relaxation (18 atoms, 175 k-points, 2 steps): 18 s on 16 vCPUs (Intel Xeon).", "r²SCAN DFPT electron–phonon coupling with its ground state, Boltzmann resistivity and Eliashberg equations (18 atoms, 6×6×6 k-mesh, 2×2×2 q-mesh, 14×14×14 fine k- and q-mesh): 38 min on 60 vCPUs (Intel Xeon).", "Together these used 38 vCPU-hours."]}}